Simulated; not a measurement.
{"formula": "BaLa2Te4", "space_group": "Cmcm", "property": "surface energy and band edges", "of": {"face": "(1 3 0)", "termination": "BaTe, with 2 Te at 0.51 Å beneath it as cut"}, "method": {"name": "r²SCAN+rVV10 on a slab, with HSE06 for the band edges that are marked so", "program": "dft", "known_error": "In our tests on ten faces, ionisation energies were on average 0.4 eV off in HSE06 and 0.8 in r²SCAN, and up to 1.1 and 1.7 too low (MgO), and seven faces' affinities 0.3 and 0.4 eV off on average, and up to 0.9 and 1.2; the surface energy is untested."}, "notes": ["The cut breaks 5.0 La–Te (3.21 to 3.26 Å) and 3.7 Ba–Te (3.41 to 3.58 Å) bonds per nm², for the two new faces together.", "The slab is bare and stoichiometric. A learned potential (PET-OMat) chose its cut and starting positions, from which r²SCAN+rVV10 relaxed it, with its middle held. A reconstruction may have been missed.", "The remaining notes are on the crystal's structure and ground state.", "Without spin–orbit coupling, a narrow gap in r²SCAN+rVV10 of a compound of Sb, Te, Hg or Tl can be too wide as well as too narrow.", "With spin–orbit coupling a gap in r²SCAN+rVV10 is usually too narrow, so it needn't be nearer the real one than the gap without."], "structure": {"cell": {"a": 4.644, "b": 15.161, "c": 15.645}, "sites": [["Ba", "4c", 0, 0.1117, 0.25], ["La", "8f", 0, 0.3654, 0.0671], ["Te", "4a", 0, 0, 0], ["Te", "4c", 0, 0.4468, 0.25], ["Te", "8f", 0, 0.2707, 0.6182]], "relaxed_in": "r²SCAN+rVV10", "starting_structure": "a calculated one from the Alexandria database", "slab": {"atoms": 70, "thickness_A": 17.1, "surface_cell": {"a": 10.3, "b": 15.64, "gamma": 90.0}}}, "values": {"surface_energy_J_per_m2": 0.49, "ionisation_energy_eV": 4.86, "electron_affinity_eV": 3.79, "ionisation_energy_hse06_eV": 5.01, "electron_affinity_hse06_eV": 3.7, "gap_at_face_eV": 1.07, "tensile_surface_stress_averaged_over_directions_N_per_m": 0.5, "outer_atoms_move_out_from_slab_middle_A": {"Ba": -0.3, "Te": 0.34}}, "ground_state": {"method": "r²SCAN+rVV10", "program": "dft", "energy_above_hull_meV_per_atom": 46, "magnetic_order": "none"}, "notes_on_the_results": {"notes": ["The values leave out spin–orbit coupling, which takes the crystal's gap from 1.07 to 0.88 eV, and can move both band edges.", "The remaining notes are on the crystal's structure and ground state.", "The crystal lies 46 meV per atom above another structure of this formula, one built by analogy in space group I-42d."]}, "run_times": {"this_property": ["The learned potential PET-OMat, first guess at the structure, which DFT may not use (14 atoms): 8 s on 4 vCPUs (Intel Xeon).", "The learned potential PET-OMat, screening and relaxations of candidate slabs, 3 runs (at most 128 atoms): from 78 s (1 face) to 6.5 min (13 faces) on 16 vCPUs (AMD EPYC), summing to 9.1 min.", "r²SCAN+rVV10 single point, 15 runs: from 17 s (14 atoms, 44 k-points) to 4.0 min (112 atoms, 4 k-points, cell with vacuum) on 16 vCPUs (Intel Xeon), summing to 14 min.", "r²SCAN+rVV10 single point, 3 runs (14 atoms): from 33 s (16 k-points, cell with vacuum) to 41 s (32 k-points) on 4 vCPUs (Intel Xeon), summing to 1.8 min.", "r²SCAN+rVV10 relaxation in a fixed cell, 8 runs (cell with vacuum): from 18 s (14 atoms, 16 k-points, 5 steps) to 4.5 min (112 atoms, 4 k-points, 7 steps) on 16 vCPUs (Intel Xeon), summing to 15 min.", "r²SCAN+rVV10 single point with band energies, 4 runs (cell with vacuum): from 1.9 min (28 atoms, 28 k-points, bands at 26 k-points) to 8.7 min (112 atoms, 4 k-points, bands at 12 k-points) on 16 vCPUs (Intel Xeon), summing to 22 min.", "r²SCAN+rVV10 single point with band energies, 2 runs (14 atoms, bands at 1 k-point): 17 s (12 k-points) and 37 s (48 k-points) on 4 vCPUs (Intel Xeon).", "HSE06 single point with band energies (14 atoms, 24 k-points, bands at 1 k-point): 24 s on 32 vCPUs (Intel Xeon).", "HSE06 single point, 4 runs (cell with vacuum): from 86 s (14 atoms, 16 k-points) to 3.4 min (28 atoms, 8 k-points) on 16 vCPUs (Intel Xeon), summing to 8.7 min.", "Together these used 19 vCPU-hours.", "These runs were for 4 cuts of its faces together."]}}